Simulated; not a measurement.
{"formula": "Ni3CuGa2", "space_group": "P4/mmm", "property": "relaxed structure and formation energy", "method": {"name": "r²SCAN", "program": "dft", "known_error": "On alloys and other crystals with few anions or none in our tests, it missed measured formation enthalpies by 0.05 eV per atom and volumes by 1.5% on average. Its competing phases and elements may have used any of our builds. Put on one zero, their energies agreed within 0.13 meV per atom in nine of ten, but about one magnetic run in fifty ended in another state."}, "notes": ["A learned potential took the relaxation's first steps, and DFT finished it. No distortion of lower symmetry was looked for, except any that an order of spins or orbitals brings, so the crystal may be unstable against one.", "The hull is built from a list of measured and predicted phases of these elements, in the same method. Most of those were relaxed by a learned potential and then loosely by DFT, which in a few left the potential's cell as it was.", "In our tests the cohesive energies of 22 transition metals missed by 0.4 eV per atom on average, and a compound carries its elements' errors in proportion.", "The states at the Fermi level are averaged over about 0.1 eV.", "A label such as Ni1 counts that element's sites, in the structure's order.", "The formation energy is relative to ferromagnetic fcc Ni, fcc Cu and α-Ga."], "caution": "Some of these results are doubtful; see the notes after them.", "structure": {"cell": {"a": 2.94, "c": 8.03}, "sites": [["Ni", "1a", 0, 0, 0], ["Ni", "2g", 0, 0, 0.3336], ["Cu", "1d", 0.5, 0.5, 0.5], ["Ga", "2h", 0.5, 0.5, 0.1752]], "relaxed_in": "r²SCAN", "before_relaxation": {"source": "a calculated one from the Alexandria database", "space_group": "P4/mmm", "cell": {"a": 2.992, "c": 8.073}, "sites": [["Ni", "1a", 0, 0, 0], ["Ni", "2g", 0, 0, 0.3331], ["Cu", "1d", 0.5, 0.5, 0.5], ["Ga", "2h", 0.5, 0.5, 0.1751]]}}, "values": {"formation_energy_eV_per_atom": -0.258, "energy_above_hull_meV_per_atom": 52, "cohesive_energy_eV_per_atom": 4.18, "band_gap_eV": 0.0, "states_at_fermi_level_per_eV_per_atom": 0.47, "unenhanced_sommerfeld_coefficient_mJ_per_K2_per_mol_of_atoms": 1.1, "density_g_per_cm3": 9.07, "volume_Å3_per_atom": 11.56, "magnetic_order": "none", "dimensions_of_bonding": 3, "is_polar": false, "nearest_neighbours_Å": {"Ni–Ga": 2.44, "Ni–Cu": 2.47}, "neighbours": {"Ni1": "8 Ga at 2.51 Å and 6 Ni (2 at 2.68 and 4 at 2.94 Å)", "Ni2": "4 Ga at 2.44 Å, 4 Cu at 2.47 Å and 2 Ni at 2.67 and 2.68 Å", "Cu": "8 Ni at 2.47 Å, 2 Ga at 2.61 Å and 4 Cu at 2.94 Å", "Ga": "8 Ni (4 at 2.44 and 4 at 2.51 Å), 1 Cu at 2.61 Å and 1 Ga at 2.81 Å"}, "lowest_mixture_of_other_formulas": [{"formula": "Ni13Ga9", "space_group": "C2/m", "share_of_atoms": 0.733, "formation_energy_eV_per_atom": -0.376, "structure_is_from": "the Materials Project"}, {"formula": "Ni2CuGa", "space_group": "I4/mmm", "share_of_atoms": 0.133, "formation_energy_eV_per_atom": -0.26, "structure_is_from": "our own calculations"}, {"formula": "Cu", "share_of_atoms": 0.133}], "energy_above_that_mixture_meV_per_atom": 52}, "notes_on_the_results": {"notes": ["Another structure of this formula, one from Alexandria in space group P-3m1, lies 30 meV per atom below the crystal. That structure has a formation energy of −0.288 eV per atom and 11.5 Å³ per atom, and is listed with 12 atoms in its primitive cell. On its own mesh of k-points, that structure's gap is zero in r²SCAN.", "No lower state came from starting with parallel spins."]}, "run_times": {"relaxation_and_ground_state": ["The learned potential PET-OMat, first guess at the structure, which DFT may not use (6 atoms): 9 s on 4 vCPUs (AMD EPYC).", "r²SCAN single point, 5 runs (6 atoms): from 6 s (432 k-points, light settings) to 18 s (1,200 k-points) on 4 vCPUs (Intel Xeon), summing to 63 s.", "r²SCAN relaxation (6 atoms, 588 k-points, 6 steps): 23 s on 4 vCPUs (Intel Xeon).", "r²SCAN single point with band energies (6 atoms, 600 k-points, bands at 288 k-points): 33 s on 4 vCPUs (Intel Xeon).", "Together these used 8.5 vCPU-minutes."]}}